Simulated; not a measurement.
{"formula": "Ba3ZnGe2O8", "space_group": "P-3m1", "property": "spin–orbit splittings at the band edges", "method": {"name": "r²SCAN with spin–orbit coupling", "program": "dft", "known_error": "In our tests on 11 semiconductors with no atom heavier than tellurium, r²SCAN's split-off energies were typically 5% under the measured ones (in Carrier and Wei, arXiv:cond-mat/0403409), while its gaps are usually too narrow, and its spin splittings have had only one test against measurement (Sakano et al., arXiv:1205.3005)."}, "notes": ["The bands, and so the gap, were made self-consistent with spin–orbit coupling, with no atom moved.", "The crystal has an inversion, which with time reversal keeps every level twofold, so no band's spins are split.", "The remaining notes are on the crystal's structure and ground state.", "The gap in r²SCAN is typically 20 to 30% too narrow, by our tests."], "structure": {"cell": {"a": 5.727, "c": 7.393}, "sites": [["Ba", "1a", 0, 0, 0], ["Ba", "2d", "1/3", "2/3", 0.342], ["Zn", "1b", 0, 0, 0.5], ["Ge", "2d", "1/3", "2/3", 0.7744], ["O", "2d", "1/3", "2/3", 0.0066], ["O", "6i", 0.1687, 0.8313, 0.6803]], "relaxed_in": "r²SCAN", "starting_structure": "a calculated one from the Alexandria database"}, "values": {"r²SCAN_gap_without_the_coupling_eV": 4.08, "r²SCAN_gap_with_the_coupling_eV": 4.07, "valence_top_at": "A", "conduction_bottom_at": "Γ", "valence_spin_splitting_meV": 0, "valence_spin_splitting_coefficient_α_eV_Å": 0, "conduction_spin_splitting_meV": 0, "conduction_spin_splitting_coefficient_α_eV_Å": 0}, "ground_state": {"method": "r²SCAN", "program": "dft", "energy_above_hull_meV_per_atom": 42, "magnetic_order": "none"}, "notes_on_the_results": {"notes": ["Without the coupling, neither edge is a threefold level that lies clear of the other bands, so no split-off energy is given."]}, "run_times": {"this_property": ["r²SCAN+SOC single point with band energies (14 atoms, 48 k-points, with a search for the band edges over many further k-points): 10 s on 16 vCPUs (AMD EPYC)."]}}